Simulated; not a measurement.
{"formula": "Bi2WO6", "space_group": "Pca2_1", "property": "band gap", "method": {"name": "HSE06, without phonons or spin–orbit coupling, but for the values that name the coupling", "program": "dft", "known_error": "In our tests on 25 oxides of early transition metals to which it gave 2 to 4 eV, HSE06 missed the measured gap, mostly an edge of absorption, by 0.4 eV on average, and was usually too wide."}, "notes": ["The change that spin–orbit coupling makes to the gap is from HSE06 made self-consistent with it."], "structure": {"cell": {"a": 5.48, "b": 16.569, "c": 5.5}, "sites": [["Bi", "4a", 0.0228, 0.0768, 0], ["Bi", "4a", 0.0242, 0.5768, 0.4917], ["W", "4a", -0.0042, 0.7503, 0.0297], ["O", "4a", 0.0701, 0.1422, 0.6092], ["O", "4a", 0.0755, 0.643, 0.0977], ["O", "4a", 0.2149, 0.7694, 0.7952], ["O", "4a", 0.2283, 0.2688, 0.8498], ["O", "4a", 0.2356, 1.0003, 0.2863], ["O", "4a", 0.2352, 0.5005, 0.7766]], "relaxed_in": "r²SCAN", "starting_structure": "a measured one from the Crystallography Open Database"}, "values": {"band_gap_eV": 3.37, "gap_type": "direct", "valence_top_at": "Γ", "conduction_bottom_at": "Γ", "least_direct_gap_eV": 3.37, "band_gap_with_spin_orbit_eV": 3.35, "least_direct_gap_with_spin_orbit_eV": 3.35}, "ground_state": {"method": "r²SCAN", "program": "dft", "energy_above_hull_meV_per_atom": 0, "band_gap_eV": 2.57, "band_gap_with_spin_orbit_eV": 2.54, "magnetic_order": "none"}, "run_times": {"this_property": ["HSE06 single point with band energies, 2 runs (36 atoms, bands at 1 k-point): 52 s (9 k-points) and 77 s (18 k-points) on 16 vCPUs (AMD EPYC).", "HSE06+SOC single point with band energies (36 atoms, 9 k-points, bands at 1 k-point): 12 min on 8 vCPUs (AMD EPYC).", "Together these used 2.1 vCPU-hours."]}}